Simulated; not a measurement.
{"material": "amorphous Si₇₂Ca₁₇Y₁₁ oxide", "nominal_atomic_percent": {"Ca": 6.13, "O": 63.96, "Si": 25.95, "Y": 3.96}, "how_its_cells_were_made": "The learned potential PET-MAD-S 1.6 cooled 6 melts of about 100 atoms (starting temperature 4100 to 4500 K) at 89 to 98 K/ps, with its pressure corrected to DFT's, to 45% of their starting temperature, and then to 300 K in a few ps. VASP, in r²SCAN+rVV10 without spin, then relaxed each glass's atoms and volume at 0 K. Springs kept the hot anions from pairing. So fast a quench leaves more disorder than a real glass has, and the composition may really crystallise or unmix.", "cell": "Number 2 of 6. One cell's values scatter about the glass's.", "atoms_in_the_cell": {"Ca": 6, "O": 64, "Si": 26, "Y": 4}, "structure": {"method": "A learned potential's quench, last relaxed in r²SCAN+rVV10 by our DFT code.", "cubic_cell_side_angstrom": 11.184, "positions_angstrom": {"Ca": [[10.79, 0.88, 4.78], [9.14, 6.28, 8.3], [3.17, 9.38, 7.05], [1.34, 6.76, 9.46], [8.54, 9.38, 3.71], [10.77, 2.08, 1.62]], "O": [[9.68, 5.49, 3.82], [0.34, 8.14, 6.15], [1.16, 7.34, 3.79], [1.77, 0.8, 0.69], [7.22, 8.64, 5.53], [7.98, 6.28, 6.37], [8.93, 10.26, 9.46], [5.21, 4.5, 6.07], [0.89, 4.82, 4.62], [7.78, 10.38, 0.59], [9.32, 7.68, 2.42], [10.05, 4.12, 6.09], [0.8, 1.3, 6.57], [9.5, 9.61, 7.1], [3.2, 7.43, 8.34], [7.21, 11.11, 5.13], [5.27, 3.29, 8.42], [7.55, 1.38, 8.73], [5.15, 6.46, 9.88], [10.92, 9.51, 3.96], [5.71, 6.76, 4.85], [3.73, 8.04, 0.24], [6.07, 1.99, 6.35], [1.2, 0.96, 9.29], [5.12, 6.26, 1.38], [10.41, 2.93, 3.71], [0.7, 4.27, 0.75], [8.22, 2.48, 1.56], [3.25, 5.9, 4.82], [0.98, 10.1, 7.67], [7.41, 5.81, 2.57], [10.88, 7.9, 8.6], [2.29, 5.59, 2.43], [0.87, 0.83, 3.0], [4.94, 9.05, 9.3], [6.16, 9.38, 2.61], [3.57, 0.43, 2.68], [2.08, 9.67, 2.15], [2.74, 10.14, 10.31], [0.43, 6.89, 0.49], [8.78, 1.79, 6.04], [3.72, 1.37, 10.32], [3.18, 0.34, 7.73], [6.9, 10.23, 7.59], [9.73, 2.78, 8.37], [10.4, 10.2, 0.6], [5.61, 7.41, 7.3], [5.17, 4.64, 3.43], [3.08, 3.33, 1.42], [6.14, 3.93, 1.12], [2.34, 9.35, 4.93], [10.65, 5.36, 9.82], [6.38, 0.71, 2.16], [5.09, 10.38, 0.41], [2.96, 5.54, 11.11], [4.92, 9.95, 5.64], [8.18, 3.47, 10.34], [6.21, 1.83, 10.97], [7.88, 8.0, 8.66], [7.21, 2.29, 4.0], [7.63, 3.85, 7.18], [9.53, 5.33, 1.16], [8.95, 0.43, 3.06], [9.42, 1.22, 10.69]], "Si": [[8.27, 9.45, 8.24], [6.01, 5.17, 2.17], [8.72, 2.14, 9.48], [7.78, 1.44, 2.73], [7.21, 2.95, 0.34], [2.25, 4.63, 1.14], [6.46, 9.98, 6.04], [4.77, 7.49, 8.66], [4.13, 9.41, 10.67], [7.3, 1.52, 5.42], [0.88, 8.67, 4.72], [4.27, 6.51, 0.05], [9.17, 10.76, 10.95], [9.01, 6.11, 2.5], [2.33, 0.56, 10.35], [2.01, 0.12, 2.19], [1.54, 0.53, 7.71], [10.52, 4.29, 4.52], [6.73, 7.15, 6.1], [4.81, 5.42, 4.81], [10.83, 5.49, 0.21], [6.41, 10.4, 1.41], [10.98, 8.98, 7.45], [1.88, 5.88, 3.95], [9.08, 3.14, 6.93], [6.03, 3.52, 7.05]], "Y": [[0.1, 8.63, 1.75], [4.05, 9.65, 3.57], [5.38, 1.22, 8.82], [4.47, 1.84, 1.16]]}}, "density": {"method": "The volume that VASP's r²SCAN+rVV10 gave after the learned potential's quench.", "known_error": "It was 4% from the measured density (root mean square) in 45 oxide glasses and dense films.", "g_per_cm3": 2.79}, "thermal_conductivity": {"method": "Calculated by the harmonic theory of Allen and Feldman, in r²SCAN+rVV10 without spin, by our plane-wave PAW DFT code. That relaxed the cell's atoms again at its volume, to 0.003 eV/Å, and found its force constants by perturbation theory, at 500 eV and Γ. They were interpolated to 4×4×4 wavevectors, with the long-ranged forces of the Born charges. A mode's diffusivity sums its couplings to the others by the heat flux, and we gave that sum's delta function a Gaussian's standard deviation of 1.4 meV, which is four spacings of the lower half of the modes. The modes have Bose–Einstein statistics, and the structure is frozen at every temperature. Anharmonicity, the long free paths of sound waves, any electrons' heat and a film's interfaces are left out.", "known_error": "It usually reads low, and it failed its check on films. For about 55 bulk oxide glasses at room temperature, it gave a median 0.8 of the measured value, and 0.65 to 1.1 for eight in ten. About a quarter of those were measured as diffusivities, which we multiplied by our own heat capacities. For 19 oxide and nitride films the median was 0.8 too, but that range was 0.5 to 1.6, and it predicted the changes between one laboratory's films no better than assuming none. In–Zn and In–Ga–Zn oxides read 0.45 to 0.75, and no oxide of Hf or Zr could be checked. Other temperatures are nearly unchecked, and the cold values can be much lower still, as Si₃N₄'s was at 100 K.", "at_300_k_w_per_m_k": 0.791, "along_x_y_and_z_at_300_k_w_per_m_k": [0.826, 0.684, 0.862], "by_temperature_w_per_m_k": {"100 K": 0.417, "150 K": 0.566, "200 K": 0.666, "250 K": 0.737, "300 K": 0.791, "400 K": 0.864, "500 K": 0.911, "600 K": 0.941}}, "dielectric_response": {"method": "Perturbation theory in r²SCAN+rVV10 by our DFT code, on a shifted 2×2×2 mesh, with the ions' part from the harmonic modes at Γ. One soft mode can dominate that part in a cell.", "known_error": "These weren't themselves checked against measurements. In 356 oxide cells both constants were a median 2% above those of a method in VASP, whose static constant erred by about 25% against measured oxides. That one was 1.6 to 1.8 times too high for five of nine films with much La or Zr, and only 0.4 to 0.6 of the four highest measured constants, those of Nb₂O₅, SrTa₂O₆, LaLuO₃ and a bismuth borate.", "electronic_dielectric_constant": 2.51, "static_dielectric_constant": 6.48, "mean_born_charges_e": {"Ca": 2.37, "O": -1.73, "Si": 3.17, "Y": 3.53}}, "run_times": ["r²SCAN+rVV10 relaxation, perturbation theory with a field and Allen–Feldman sums in our DFT code (100 atoms): 437 s on 16 vCPUs (AMD EPYC)."]}